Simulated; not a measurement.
{"formula": "Fe4Au", "space_group": "I4/m", "property": "magnetic ground state among collinear orders", "method": {"name": "r²SCAN", "program": "dft", "known_error": "On metals of V to Ni other than oxides and halides in our tests, it told rightly whether a magnet has a net moment or is an antiferromagnet in 82 of 96, made strong magnets' net moments 14% too large on average, and gave moments to 13 of 22 that have no magnetic order. Its competing phases and elements may have used any of our builds. Put on one zero, their energies agreed within 0.13 meV per atom in nine of ten, but about one magnetic run in fifty ended in another state."}, "notes": ["The moments are spins alone, and a site's is that within a sphere whose radius is about 0.4 of its atom's shortest bond.", "The values with spin–orbit coupling rest on a further run, with no atom moved and the spins started along c. All the others leave it out.", "Moments that are too large can reverse the polarisation's sign, as they do in iron.", "r²SCAN puts the magnetic metals Cr, Fe and Co too low in energy beside many of their compounds, so one that has been made can seem unstable, most of all where that element is among its competing phases.", "In our tests r²SCAN made most magnetic metals' net moments too large, a few by over half. A weak moment can be several times too large, and even a large one may not be real."], "caution": "Some of these results are doubtful; see the notes after them.", "values": {"magnetic_order": "ferromagnetic", "kind_of_order_is_decided_in_this_method": true, "net_moment_μB_per_formula_unit": 11.47, "magnetisation_T": 2.04, "site_moments_μB": {"Fe": 2.96, "Au": 0.14}, "spin_polarisation_at_fermi_level_percent": -56, "with_spin_orbit": {"sizes_of_spin_moments_μB": {"Fe": 2.97}, "net_spin_moment_μB_per_formula_unit": 11.56}, "without_it_on_the_same_k_points": {"sizes_of_spin_moments_μB": {"Fe": 2.97}, "net_spin_moment_μB_per_formula_unit": 11.56}, "list_of_orders": [{"order": "parallel spins", "energy_meV_per_magnetic_atom": 0}, {"order": "spins opposed in none of the Fe–Fe pairs at 2.50 Å and half at 2.57 Å", "energy_meV_per_magnetic_atom": 102}, {"order": "spins opposed in none of the Fe–Fe pairs at 2.50 Å and all at 2.57 Å", "energy_meV_per_magnetic_atom": 165}, {"order": "spins opposed in 1/4 of the Fe–Fe pairs at 2.50 Å and 1/4 at 2.57 Å", "energy_meV_per_magnetic_atom": 178}, {"order": "spins opposed in all of the Fe–Fe pairs at 2.50 Å and none at 2.57 Å", "energy_meV_per_magnetic_atom": 384}]}, "structure": {"cell": {"a": 6.496, "c": 3.105}, "sites": [["Fe", "8h", 0.1849, 0.3935, 0], ["Au", "2a", 0, 0, 0]], "relaxed_in": "r²SCAN", "starting_structure": "a calculated one from the Alexandria database"}, "ground_state": {"method": "r²SCAN", "program": "dft", "energy_above_hull_meV_per_atom": 40}, "notes_on_the_results": {"notes": ["By their coarse meshes of k-points, the list's energies can be several meV off.", "The polarisation is averaged over about 0.1 eV, and is negative since it favours the minority spin.", "This is the lowest state found from 12 collinear starts. The list's distances and energies, per Fe, are from rougher runs with fewer k-points, on the structure relaxed from parallel spins. With the two compared states relaxed and with the full k-points, the best other state lies 88 meV per Fe higher. The list leaves out further states, from +230 up."]}}